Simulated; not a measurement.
{"formula": "Ca2Pt2Si", "space_group": "C2/c", "property": "plasma frequency and Fermi velocity", "method": {"name": "r²SCAN", "program": "The DFT code and BoltzTraP2 26.3.1", "known_error": "In our tests on 28 metals, its plasma frequencies missed the measured ones by 13% in the median and were mostly too high, most of all in the magnets Fe and FeSn, at 1.7 and 2.6 times the measured."}, "notes": ["BoltzTraP2 interpolated the bands from 2114 irreducible k-points. The sums over the Fermi surface are at 300 K, without spin–orbit coupling. The plasma frequency is Drude's, unscreened. All electrons are taken to have one mean free path λ, which isn't calculated. Correlations that make electrons heavier are left out."], "values": {"plasma_frequency_eV": 3.7, "rms_fermi_velocity_1e5_m_per_s": 5.08, "resistivity_times_mean_free_path_1e-16_ohm_m2": 19.7, "lowest_plasma_frequency_eV": 2.12, "highest_plasma_frequency_eV": 5.64, "resistivity_times_mean_free_path_along_best_axis_1e-16_ohm_m2": 9.21, "resistivity_times_mean_free_path_along_worst_axis_1e-16_ohm_m2": 47.3}, "structure": {"cell": {"a": 9.558, "b": 5.687, "c": 7.744, "beta": 101.08}, "sites": [["Ca", "8f", 0.1532, 0.1245, 0.1529], ["Pt", "8f", 0.1244, 0.367, 0.5037], ["Si", "4e", 0, 0.5963, 0.25]], "relaxed_in": "r²SCAN", "starting_structure": "a calculated one from the Open Quantum Materials Database"}, "ground_state": {"method": "r²SCAN", "program": "dft", "energy_above_hull_meV_per_atom": 0, "magnetic_order": "none"}, "notes_on_the_results": {"notes": ["The plasma frequency is 5.64 eV at 5° from c, 2.18 at 5° from the normal to the bc plane and 2.12 along b, with a root mean square of 3.70. On their own k-mesh, these sums have 0.42 states per eV and atom at the Fermi level.", "The resistivity times λ is 9.21 × 10⁻¹⁶ Ω m² at 5° from c, 45.0 at 5° from the normal to the bc plane and 47.3 along b, with a harmonic mean of 19.7."]}, "run_times": {"this_property": ["r²SCAN single point with band energies, 8 runs (10 atoms, 240 k-points): from 12 s (bands at 113 k-points) to 29 s (bands at 1,057 k-points) on 16 vCPUs (AMD EPYC), summing to 2.7 min.", "BoltzTraP2, band interpolation and Boltzmann transport, 4 runs (10 atoms, 4 bands): from 3 s (113 irreducible k-points) to 21 s (2,114 irreducible k-points) on 4 vCPUs (AMD EPYC), summing to 31 s.", "Together these used 46 vCPU-minutes."]}}